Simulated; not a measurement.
{"formula": "Ag4Zn7Ga", "space_group": "P-3m1", "property": "optical response and colour of a metal", "method": {"name": "r²SCAN", "program": "dft", "known_error": "In our tests on 21 metals, its reflectance near 633 nm missed the measured one by 4 percentage points in the median, but by 19 to 28 in copper, TiN and AuAl₂, and in an earlier test by 38 in VN."}, "notes": ["The spectrum is that of independent particles, without local fields or spin–orbit coupling. The free electrons' damping isn't calculated, but taken as 0.1 eV. The transitions between bands are smeared by 0.1 eV, and their lifetimes, which would smooth peaks and dips, are left out.", "A reflectance is a flat surface's at normal incidence, and the colour is that of its mirror reflection in daylight. They and ε are means over polarisations. The film is free-standing and has that mean ε, and the sunlight is AM1.5G. The sphere is far smaller than the wavelength, and a value for a range is a mean over photon energy.", "r²SCAN puts the filled d bands of Ag too high, so any transitions from them begin too low, in a true metal by some tenths of an eV.", "The lowest plasmon is taken as the first energy at which ε₁ rises through zero with an ε₂ under 2, or under 5 if that zero is sharp. The strongest peak of energy loss can lie far higher. Over 8 eV ε₁ often grazes zero, so the plasmon can be many eV wide, and another zero could have counted. Its energy hasn't been tested against measurement."], "values": {"unscreened_plasma_energy_of_free_electrons_eV": 7.81, "least_unscreened_plasma_energy_over_polarisations_eV": 7.6, "polarisation_of_plasmon_and_onset": "none, as they are those of the mean ε", "lowest_plasmon_eV": 10.23, "interband_onset_eV": null, "reflectance_percent": {"450 nm": 80, "550 nm": 82, "633 nm": 83, "650 nm": 83}, "permittivity_at_633_nm": {"ε1": -27, "ε2": 18}, "interband_ε2": {"0.5 eV": 167, "0.75 eV": 95, "1 eV": 44, "1.25 eV": 26, "1.5 eV": 19, "2 eV": 16, "3 eV": 8.8, "5 eV": 2.4}, "plasmonic_quality_−ε1/ε2_at_633_nm": 1.6, "colour_CIELAB": {"L*": 93, "a*": 0, "b*": 1, "C*": 1}, "sunlight_absorbed_by_an_opaque_piece_percent": 15, "daylight_through_a_10_nm_film_percent": 19, "width_of_hyperbolic_range_eV": 0.0, "absorption_of_a_small_sphere_in_water_um2_per_um3": {"400 to 700 nm": 7.9, "700 to 1350 nm": 1.6}, "mean_interband_ε2_from_800_to_2500_nm": 61}, "structure": {"cell": {"a": 2.851, "c": 26.447}, "sites": [["Ag", "2d", "1/3", "2/3", 0.0843], ["Ag", "2d", "1/3", "2/3", 0.3326], ["Zn", "1a", 0, 0, 0], ["Zn", "2c", 0, 0, 0.2485], ["Zn", "2d", "1/3", "2/3", 0.5837], ["Zn", "2d", "1/3", "2/3", 0.8312], ["Ga", "1b", 0, 0, 0.5]], "relaxed_in": "r²SCAN", "starting_structure": "a calculated one from the Alexandria database"}, "ground_state": {"method": "r²SCAN", "program": "dft", "energy_above_hull_meV_per_atom": 55, "magnetic_order": "none"}, "notes_on_the_results": {"notes": ["The free electrons' plasma energy is 7.81 eV (7.9 across c and 7.6 along c). With the transitions between bands, the lowest plasmon lies at 10.23 eV, where the mean ε₁ rises through zero and ε₂, with the free electrons' part, is 1.2.", "The mean ε₂ of the transitions between bands is already over 1 at 0.3 eV, the lowest energy that is looked at, so no onset is given. A clear window, in which it stays under 1 just above the plasmon, is looked for only where the plasmon lies under 5 eV.", "At 633 nm, by axis, ε is −32 + 13i across c and −17 + 26i along c. Depending on the polarisation, it reflects 88% across c and 72% along c, a contrast of 16 points.", "The absorption of a small sphere of it in water has no strong, clear peak between 0.5 and 5 eV, but rises to 205 μm² per μm³ by 5 eV. The sphere's plasmon needs ε₁ near −3.5 and a small ε₂."]}, "run_times": {"this_property": ["r²SCAN single point with independent-particle optics (12 atoms, 441 k-points, 146 bands, k·p interpolation between the k-points): 2.6 min on 4 vCPUs (AMD EPYC)."]}}